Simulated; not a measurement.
{"subject": "Diffusion of the O vacancy, at charge 0, along the (110) twin boundary of ZrO2 (monoclinic)", "series": ["Vacancies, alone or with a guest, diffusing along the (110) twin boundary of ZrO2 (monoclinic), in which the moving element or its charge changes", "Diffusion of the O vacancy, at charge 0, along grain boundaries of ZrO2 (monoclinic), in which the boundary changes"], "method": "Plane-wave PAW r²SCAN, at a cutoff of 540 eV, with no spin–orbit coupling, zero-point energy, tunnelling or entropy. The periodic cell has 360 sites and one defect, 9.6 Å from its images. Its size is fixed, as are the atoms at its second boundary, 17.4 Å away on one side and 19.0 Å on the other side. The perfect crystal's cell has 240 sites, and meshes that are about as dense. A learned potential proposed the defect's forms and the hops between them, some of several atoms at once, within about 4.5 Å of the boundary. An optimiser of ours then relaxed on r²SCAN's forces the forms that might be lowest, and the forms and saddles of the lowest routes, aiming at 0.03 eV/Å, on 2 k-points and with a Gaussian smearing of 0.01 eV. Those runs had no spin. For some lesser hop it found only a path that stays under the route's top, and no saddle. Hops in which atoms pass from site to site in a ring round the cell were left out. Each relaxed hop was traced from end to end, in steps that move no atom by more than about 0.7 Å, so a short one may have no points but its ends and its top. No frequencies were calculated. Each energy is a single point on 2 k-points, with a search for lower electronic states, extrapolated from a smearing of 0.01 eV. In the hybrids that search is the program's lighter one. The other methods are such single points on r²SCAN's deciding structures, on 2 k-points, scaled to their own volume of ZrO2: HSE06 (510 eV, lengths × 0.9964), DD-PBE0 (510 eV, lengths × 0.998) and PBEsol (510 eV, lengths × 0.9955). Lengths, charges and moments are r²SCAN's. DD-PBE0 is a dielectric-dependent hybrid, whose share of exact exchange, 0.206, is one over r²SCAN's electronic permittivity of the host. Levels are means over the k-points, counted from the perfect crystal's valence edge. One with little share near the defect is the host's. A route is a chain of hops that carries the defect on without end, at least partly along the named direction, and its migration barrier is its highest point over that defect's lowest form. Of the host's atoms only O was sent from site to site, so forms and routes with antisites weren't sought, though any that turned up count. They could raise or lower the barrier. The clean boundary has the crystal's composition, and a strongly bound defect may mean that a real one doesn't. Each migration barrier counts from the lowest state in its own cell, so where the boundary binds the mover it can have a higher one than the crystal and still carry more.", "known_errors": "In random cases with a gap, a second search, twice as hard and on another potential, changed the easiest direction's value by 0.14 eV on average (10% of the mean value), and by over 0.1 eV in 2 of 12, and the other direction's by 0.05 eV on average (3% of the mean value), and by over 0.1 eV in 1 of 10. In tests, mostly of metals' grain boundaries, a new search in a cell of about twice the area changed the easiest direction's value by 0.15 eV on average (8% of the mean value), and by over 0.1 eV in 7 of 12, and the other direction's by 0.13 eV on average (6% of the mean value), and by over 0.1 eV in 3 of 11. One ordered boundary or interface at 0 K isn't a real one, which is more disordered and has many routes.", "lab_check": "This sort missed its lab check, of migration barriers in oxides. The mean error of r²SCAN was 2.69 eV for 6 measured activation energies, none in HfO₂ (75% of their size, with all of ours too low). Differences between movers in one oxide were off by 2.33 eV, or 166% of their measured size. A measured one can include the cost of forming the defect, which a migration barrier doesn't.", "clean_boundary": {"method": "r²SCAN", "crystal": "monoclinic", "disorientation_deg": 91.57, "energy_J_m2": 0.455, "excess_volume_A": 0.0, "work_of_separation_J_m2": 2.6, "roomiest_hole_radius_A": 2.17, "roomiest_hole_radius_in_the_bulk_A": 2.04, "repeat_in_coincidence_cells": 1, "found_by": "A search of 4,700 trials on interatomic potentials, ranked by the learned PET-MAD, varied the grains' slide, the boundary's number of atoms and its repeat, at the crystal's composition. r²SCAN relaxed the lowest candidates, and this is the lowest of those that ended soundly, or the simplest that ties with it. A candidate whose thin grains transformed to their middles fell lower, so this form is metastable in this cell.", "electron's_potential_in_the_upper_grain_over_the_lower_eV": 0.09, "parted_cell": "That work of separation is for a cut that may need a longer repeat, with the half of the parted cell around its second boundary held."}, "gap_of_the_perfect_crystal_eV": {"r²SCAN": 4.15, "HSE06": 5.25, "DD-PBE0": 5.58, "PBEsol": 3.64}, "doubts": ["Some of these results are doubtful; see the notes after them."], "in_the_perfect_crystal": [{"defect": "the O vacancy", "searched": {"PET-MAD": {"starts": 10, "forms": 2, "paths": 21}, "r²SCAN": {"forms": 2, "paths": 1, "further_tops_looked_at": 2}}, "forms": [{"form": "A", "emptiest_O_site_before_it_was_emptied": {"neighbours_A": {"Zr": [2.15, 2.17, 2.26, 2.27]}, "next_atom_beyond_those_A": 2.55, "Voronoi_volume_A3": 12.5}, "nearest_atom_to_that_site_now_A": 2.16, "levels": {"r²SCAN": {"highest_filled": {"eV": 2.51, "share_near_the_defect": 0.87}, "lowest_empty": {"eV": 4.13, "share_near_the_defect": 0.14}}, "HSE06": {"highest_filled": {"eV": 2.94, "share_near_the_defect": 0.88}, "lowest_empty": {"eV": 5.22, "share_near_the_defect": 0.15}}}, "over_the_lowest_form_eV": {"r²SCAN": 0.0}}, {"form": "B", "emptiest_O_site_before_it_was_emptied": {"neighbours_A": {"Zr": [2.05, 2.07, 2.16]}, "next_atom_beyond_those_A": 2.55, "Voronoi_volume_A3": 13.5}, "nearest_atom_to_that_site_now_A": 2.0, "levels": {"r²SCAN": {"highest_filled": {"eV": 3.08, "share_near_the_defect": 0.86}, "lowest_empty": {"eV": 4.29, "share_near_the_defect": 0.03}}}, "over_the_lowest_form_eV": {"r²SCAN": 0.06}}], "main_hops": [{"hop": 1, "between_forms": ["B", "B"], "atoms_that_move_A": [["O", 2.68]], "O_at_the_top": {"neighbours_A": {"Zr": [1.98, 2.25, 2.37]}, "next_atom_beyond_those_A": 2.67, "Voronoi_volume_A3": 14.6, "Bader_charge_e": -1.45, "moment_muB": -0.01}, "levels": {"r²SCAN": {"highest_filled": {"eV": 3.29, "share_near_the_defect": 0.85}, "lowest_empty": {"eV": 4.19, "share_near_the_defect": 0.51}}, "HSE06": {"highest_filled": {"eV": 3.89, "share_near_the_defect": 0.86}, "lowest_empty": {"eV": 5.27, "share_near_the_defect": 0.62}}}, "top_over_its_two_ends_eV": {"r²SCAN": [1.5, 1.5]}, "top_over_the_lowest_form_eV": {"r²SCAN": 1.56}}], "lowest_route_in_any_direction": {"hops_in_a_repeat": 2, "repeat_A": 5.33, "highest_hop": 1, "migration_barrier_eV": {"r²SCAN": 1.56, "HSE06": 1.73, "DD-PBE0": 1.71, "PBEsol": 1.42}}}], "no_result": "These searches give only an upper bound on the migration barrier along the boundary.", "notes_on_the_results": {"doubts": ["For the O vacancy, at the boundary: in PBEsol, its highest point along [001] has a filled level above the crystal's conduction edge, so the defect's own charge there may not be the cell's.", "For the O vacancy, at the boundary: the final single point at its highest point along [001] is magnetic, which lowers it by 0.12 eV in r²SCAN, and it wasn't relaxed in that state.", "For the O vacancy, at the boundary: in PBEsol, its highest point along the normal to [001] has a filled level above the crystal's conduction edge, so the defect's own charge there may not be the cell's.", "For the O vacancy, at the boundary: the final single point at its highest point along the normal to [001] is magnetic, which lowers it by 0.12 eV in r²SCAN, and it wasn't relaxed in that state.", "For the O vacancy, in the perfect crystal: the final single point at its highest point in any direction is magnetic, which lowers it by 0.13 eV in r²SCAN, 0.13 eV in HSE06 and 0.14 eV in DD-PBE0, and it wasn't relaxed in that state.", "The migration barrier in the easiest direction may be too high, as a route that might be lower wasn't finished.", "The migration barrier along [001] may be too high, as a route that might be lower wasn't finished.", "The migration barrier along the normal to [001] may be too high, as a route that might be lower wasn't finished."]}, "run_times": ["search for forms and paths on the learned potential PET-MAD (359 atoms): 5,638 s on 16 vCPUs (Intel Xeon).", "r²SCAN relaxations of forms, paths and saddles in the DFT code, 38 runs (239 to 359 atoms): 234 to 16,858 s each on 16 vCPUs (AMD EPYC, AMD EPYC 9755, Intel Xeon, Intel Xeon 6975P-C, Intel Xeon Platinum 8375C).", "search for forms and paths on the learned potential PET-MAD, 11 runs (239 to 359 atoms): 4 to 10,014 s each on 8 vCPUs (AMD EPYC, Intel Xeon).", "r²SCAN single point, with a search for lower electronic states, in the DFT code, 11 runs (359 atoms): 72 to 147 s each on one H100.", "HSE06 stresses of the perfect crystal, for its lattice, in the DFT code (12 atoms): 40 s on 16 vCPUs (AMD EPYC).", "HSE06 single point, with a search for lower electronic states, in the DFT code, 2 runs (359 atoms): 128 to 242 s each on one H100.", "r²SCAN electronic permittivity of the perfect crystal (12 atoms): 41 s on 16 vCPUs (AMD EPYC).", "DD-PBE0 stresses of the perfect crystal, for its lattice, in the DFT code (12 atoms): 44 s on 16 vCPUs (AMD EPYC).", "DD-PBE0 single point, with a search for lower electronic states, in the DFT code, 2 runs (359 atoms): 169 to 404 s each on one H100.", "PBEsol stresses of the perfect crystal, for its lattice, in the DFT code (12 atoms): 12 s on 16 vCPUs (AMD EPYC).", "PBEsol single point, with a search for lower electronic states, in the DFT code, 2 runs (359 atoms): 30 to 85 s each on one H100.", "r²SCAN single point, with a search for lower electronic states, in the DFT code, 5 runs (239 to 360 atoms): 30 to 65 s each on one H200.", "HSE06 single point, with a search for lower electronic states, in the DFT code, 4 runs (239 to 360 atoms): 57 to 226 s each on one H200.", "DD-PBE0 single point, with a search for lower electronic states, in the DFT code, 4 runs (239 to 360 atoms): 66 to 266 s each on one H200.", "PBEsol single point, with a search for lower electronic states, in the DFT code, 4 runs (239 to 360 atoms): 16 to 65 s each on one H200.", "r²SCAN band edges of the perfect crystal (12 atoms): 7 s on 16 vCPUs (Intel Xeon).", "HSE06 band edges of the perfect crystal (12 atoms): 17 s on 16 vCPUs (AMD EPYC).", "DD-PBE0 band edges of the perfect crystal (12 atoms): 18 s on 16 vCPUs (AMD EPYC).", "PBEsol band edges of the perfect crystal (12 atoms): 7 s on 16 vCPUs (AMD EPYC)."]}